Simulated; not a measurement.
{"formula": "Ti4Fe8GeSi3", "space_group": "R-3m", "property": "relaxed structure and formation energy", "method": {"name": "r²SCAN", "program": "dft", "known_error": "On alloys and other crystals with few anions or none in our tests, it missed measured formation enthalpies by 0.05 eV per atom and volumes by 1.5% on average. Its competing phases and elements may have used any of our builds. Put on one zero, their energies agreed within 0.13 meV per atom in nine of ten, but about one magnetic run in fifty ended in another state."}, "notes": ["A learned potential took the relaxation's first steps, and DFT finished it. No distortion of lower symmetry was looked for, except any that an order of spins or orbitals brings, so the crystal may be unstable against one.", "The hull is built from a list of measured and predicted phases of these elements, in the same method. Most of those were relaxed by a learned potential and then loosely by DFT, which in a few left the potential's cell as it was.", "In our tests the cohesive energies of 22 transition metals missed by 0.4 eV per atom on average, and a compound carries its elements' errors in proportion.", "A label such as Ti1 counts that element's sites, in the structure's order.", "Our list of phases has no other structure of this formula, so none was compared.", "r²SCAN puts the magnetic metals Cr, Fe and Co too low in energy beside many of their compounds, so one that has been made can seem unstable, most of all where that element is among its competing phases. In our tests, the formation energies of CoSb, Co₂P, Zr₂Co, HfCo₂, FeGe, FeSi and Cr₃Si lay about 0.1 to 0.2 eV per atom above measured ones, but those of Pt's alloys with Cr or Fe (CrPt₃, FePt, FePt₃ and Fe₃Pt) lay about as far below.", "In an intermetallic compound, boride, carbide or silicide of a transition metal, the gap in r²SCAN can be too wide as well as too narrow."], "caution": "Some of these results are doubtful; see the notes after them.", "values": {"formation_energy_eV_per_atom": -0.465, "energy_above_hull_meV_per_atom": 25, "cohesive_energy_eV_per_atom": 5.09, "band_gap_eV": 0.71, "density_g_per_cm3": 7.25, "volume_Å3_per_atom": 11.38, "magnetic_order": "none", "dimensions_of_bonding": 3, "is_polar": false, "nearest_neighbours_Å": {"Ti–Fe": 2.42, "Fe–Si": 2.44, "Fe–Ge": 2.47}, "neighbours": {"Ti1": "8 Fe (1 at 2.42, 1 at 2.44 and 6 at 2.45 Å) and 6 Si at 2.83 Å", "Ti2": "8 Fe at 2.44 to 2.51 Å, 3 Si at 2.83 Å and 3 Ge at 2.85 Å", "Fe1": "4 Ti (1 at 2.42 and 3 at 2.46 Å), 3 Si at 2.45 Å, 1 Ge at 2.50 Å and 6 Fe (3 at 2.82 and 3 at 2.84 Å)", "Fe2 and Fe4": "4 Si at 2.44 to 2.45 Å, 4 Ti at 2.44 to 2.45 Å and 6 Fe at 2.82 to 2.83 Å", "Fe3": "1 Si at 2.44 Å, 4 Ti (3 at 2.45 and 1 at 2.51 Å), 3 Ge at 2.47 Å and 6 Fe (3 at 2.84 and 3 at 2.88 Å)", "Ge": "8 Fe (6 at 2.47 and 2 at 2.50 Å) and 6 Ti at 2.85 Å", "Si1 and Si2": "8 Fe at 2.44 to 2.45 Å and 6 Ti at 2.83 Å"}, "shortest_distances_of_other_pairs_Å": {"Ti–Ti": 3.99, "Si–Si": 3.99}, "lowest_mixture_of_other_formulas": [{"formula": "Fe2TiSi", "space_group": "Fm-3m", "share_of_atoms": 0.75, "formation_energy_eV_per_atom": -0.525, "structure_is_from": "the Materials Project"}, {"formula": "TiFeGe", "space_group": "Pnma", "share_of_atoms": 0.188, "formation_energy_eV_per_atom": -0.513, "structure_is_from": "our own calculations"}, {"formula": "Fe", "share_of_atoms": 0.062}], "energy_above_that_mixture_meV_per_atom": 25}, "structure": {"cell": {"a": 4.007, "c": 39.273}, "sites": [["Ti", "6c", 0, 0, 0.1253], ["Ti", "6c", 0, 0, 0.3756], ["Fe", "6c", 0, 0, 0.0636], ["Fe", "6c", 0, 0, 0.1874], ["Fe", "6c", 0, 0, 0.3116], ["Fe", "6c", 0, 0, 0.4378], ["Ge", "3a", 0, 0, 0], ["Si", "3b", 0, 0, 0.5], ["Si", "6c", 0, 0, 0.2495]], "relaxed_in": "r²SCAN", "before_relaxation": {"source": "a guess, made by putting other elements into another crystal's structure, and relaxing or resizing it with learned potentials", "space_group": "R-3m", "cell": {"a": 4.008, "c": 39.3}, "sites": [["Ti", "6c", 0, 0, 0.1252], ["Ti", "6c", 0, 0, 0.3755], ["Fe", "6c", 0, 0, 0.0635], ["Fe", "6c", 0, 0, 0.1874], ["Fe", "6c", 0, 0, 0.3117], ["Fe", "6c", 0, 0, 0.4378], ["Ge", "3a", 0, 0, 0], ["Si", "3b", 0, 0, 0.5], ["Si", "6c", 0, 0, 0.2495]]}}, "notes_on_the_results": {"notes": ["The formation energy is relative to ω-Ti (lower in r²SCAN than its usual form), ferromagnetic bcc Fe, diamond Ge and diamond Si.", "The relaxed crystal is itself among the listed phases, one built by analogy with a form of Mn₄Fe₈GeSi₃.", "No moments survive from a start with parallel spins.", "Whether the band gap is direct is left open, since the calculated cell is nearly 4 copies of a smaller one, whose bands it folds together."]}, "run_times": {"relaxation_and_ground_state": ["The learned potential PET-OMat, first guess at the structure, which DFT may not use (16 atoms): 8 s on 4 vCPUs (AMD EPYC).", "r²SCAN single point, 3 runs (16 atoms): from 17 s (64 k-points, spin-polarised) to 23 s (392 k-points) on 4 vCPUs (AMD EPYC), summing to 57 s.", "r²SCAN relaxation (16 atoms, 98 k-points, 5 steps): 16 s on 4 vCPUs (AMD EPYC).", "r²SCAN single point with band energies (16 atoms, 128 k-points, bands at 88 k-points): 12 s on 16 vCPUs (AMD EPYC).", "r²SCAN single point with band energies (16 atoms, 128 k-points, bands at 19 k-points): 14 s on 4 vCPUs (AMD EPYC).", "Together these used 9.5 vCPU-minutes."]}}